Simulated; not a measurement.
{"formula": "Nb2C", "space_group": "Pnma", "property": "relaxed structure and ground state", "method": {"name": "optB86b-vdW", "program": "VASP 6.6.1", "in_general": "The crystal is relaxed with density functional theory in VASP, a plane-wave PAW code, using optB86b-vdW, a nonlocal van der Waals functional, with spin. DFT starts from a learned potential's guess (PET-MAD or PET-OMat) where that lies near the starting structure, and from the starting structure too where the guess goes far. A few collinear magnetic orders are tried wherever a moment survives, and the relaxation keeps the starting symmetry unless such an order lowers it. All this is at 0 K, for perfectly ordered crystals, without zero-point energy, spin–orbit coupling or a Hubbard U. VASP gives the energies, forces and stresses, and our own optimiser moves the atoms and the cell, with the stress corrected for the finite cutoff.", "caveats": ["This is the form with its C ordered in Pnma. Other orderings have been reported."]}, "structure": {"cell": {"a": 10.935, "b": 3.087, "c": 4.964}, "sites": [["Nb", "4c", 0.0455, 0.25, 0.2469], ["Nb", "4c", 0.2036, 0.25, 0.7343], ["C", "4c", 0.3754, 0.25, 0.4906]], "relaxed_in": "optB86b-vdW", "starting_structure": "a calculated one from the Materials Project", "before_relaxation": {"space_group": "Pnma", "cell": {"a": 11.036, "b": 3.106, "c": 4.992}, "sites": [["Nb", "4c", 0.0463, 0.25, 0.2464], ["Nb", "4c", 0.203, 0.25, 0.7335], ["C", "4c", 0.3755, 0.25, 0.4896]]}}, "values": {"volume_Å3_per_atom": 13.96, "density_g_per_cm3": 7.84, "formation_energy_eV_per_atom": -0.554, "band_gap_eV": 0.0, "magnetic_order": "none"}, "notes_on_the_results": {"notes": ["Relaxed Nb₂C: space group Pnma, 12 atoms in the primitive cell, 13.96 Å³ per atom, 7.84 g/cm³", "Neighbours: Nb1 has 3 C (2 at 2.18 and 1 at 2.20 Å) and 12 Nb at 2.97 to 3.15 Å. Nb2 has 3 C (2 at 2.18 and 1 at 2.23 Å) and 12 Nb at 2.97 to 3.15 Å. C has 6 Nb (4 at 2.18, 1 at 2.20 and 1 at 2.23 Å) [CNb₆ octahedron].", "Formation energy: −0.554 eV per atom, from bcc Nb (space group Im-3m) and graphite (space group P6_3/mmc).", "Magnetism: no moments. No lower state came from starting with parallel spins.", "Band gap (optB86b-vdW): none, as the valence and conduction bands overlap, by at least 0.62 eV. The density of states at the Fermi level, averaged over about 0.1 eV, is 0.27 per eV per atom."]}, "run_times": {"this_calculation": ["VASP, optB86b-vdW single point, 4 runs (12 atoms): from 98 s (30 k-points, spin-polarised, light settings) to 4.3 min (288 k-points) on 16 vCPUs, summing to 11 min.", "The learned potential PET-OMat, finite-difference Hessian to precondition DFT's relaxation, 2 runs (12 atoms): 8 s each on 4 vCPUs (Intel Xeon).", "VASP, optB86b-vdW relaxation, 2 runs (12 atoms): 5.1 min (112 k-points, 5 steps) and 7.7 min (288 k-points, 3 steps) on 16 vCPUs (AMD EPYC).", "VASP, optB86b-vdW single point with band energies (12 atoms, 264 k-points, bands at 635 k-points): 12 min on 16 vCPUs (AMD EPYC).", "Together these used 9.4 vCPU-hours."]}}